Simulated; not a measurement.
{"formula": "Tb3Au3Ga8", "space_group": "Immm", "property": "plasma frequency and Fermi velocity", "method": {"name": "r²SCAN", "program": "Our DFT code and BoltzTraP2 26.3.1", "known_error": "In our tests on 28 metals, its plasma frequencies missed the measured ones by 13% in the median and were mostly too high, most of all in the magnets Fe and FeSn, at 1.7 and 2.6 times the measured."}, "notes": ["BoltzTraP2 interpolated the bands from 2392 irreducible k-points. The sums over the Fermi surface are at 300 K, without spin–orbit coupling. The plasma frequency is Drude's, unscreened. All electrons are taken to have one mean free path λ, which isn't calculated. Correlations that make electrons heavier are left out.", "The remaining notes are on the crystal's structure and ground state.", "Tb is calculated as trivalent, with its 4f electrons held in the core, so their moment and levels are left out. Its PAW file is pslibrary's, regenerated with an added f projector that was set by agreement with VASP.", "The ground state's values with spin–orbit coupling are our DFT code's without it, plus the changes that VASP finds in r²SCAN, since our DFT code can't add it with our PAW files that hold 4f electrons in the core."], "structure": {"cell": {"a": 4.299, "b": 9.574, "c": 12.704}, "sites": [["Tb", "2a", 0, 0, 0], ["Tb", "4i", 0, 0, 0.3076], ["Au", "2d", 0.5, 0, 0.5], ["Au", "4h", 0, 0.2093, 0.5], ["Ga", "8l", 0, 0.2797, 0.1409], ["Ga", "8l", 0, 0.3711, 0.3372]], "relaxed_in": "r²SCAN", "starting_structure": "a calculated one from the Materials Project"}, "values": {"plasma_frequency_eV": 2.89, "rms_fermi_velocity_1e5_m_per_s": 5.3, "resistivity_times_mean_free_path_1e-16_ohm_m2": 35.2, "lowest_plasma_frequency_eV": 2.55, "highest_plasma_frequency_eV": 3.21, "resistivity_times_mean_free_path_along_best_axis_1e-16_ohm_m2": 30.1, "resistivity_times_mean_free_path_along_worst_axis_1e-16_ohm_m2": 41.0}, "ground_state": {"method": "r²SCAN", "program": "our DFT code", "energy_above_hull_meV_per_atom": 39, "magnetic_order_without_4f_moments": "none"}, "notes_on_the_results": {"notes": ["The plasma frequency is 3.21 eV along a, 2.87 along c and 2.55 along b, with a root mean square of 2.89. On their own k-mesh, these sums have 0.21 states per eV and atom at the Fermi level.", "The resistivity times λ is 30.1 × 10⁻¹⁶ Ω m² along a, 36.2 along c and 41.0 along b, with a harmonic mean of 35.2."]}, "run_times": {"this_property": ["Our DFT code, r²SCAN single point with band energies, 10 runs (14 atoms, 160 k-points): from 12 s (bands at 54 k-points) to 73 s (bands at 1,196 k-points) on 16 vCPUs (AMD EPYC), summing to 5.8 min.", "BoltzTraP2, band interpolation and Boltzmann transport, 5 runs (14 atoms, 5 bands): from 4 s (54 irreducible k-points) to 47 s (2,392 irreducible k-points) on 4 vCPUs (Intel Xeon), summing to 69 s.", "Together these used 98 vCPU-minutes."]}}